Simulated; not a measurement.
{"material": "amorphous Nb₀.₇Zr₀.₃O₂.₃₅ on InGaAs₂", "family": "amorphous insulators on silicon, germanium and other cubic channels", "design": {"channel": "InGaAs2", "host": "Nb", "guest": "Zr", "share": 0.3, "nitrogen": 0}, "what": "one periodic stack of amorphous Nb₀.₇Zr₀.₃O₂.₃₅ and InGaAs₂(001), with two interfaces", "formula": "Ga24In24Nb28Zr12As40O106", "method": "A stack is periodic, with two abrupt interfaces on InGaAs₂(001), and has no native oxide, interlayer, hydrogen or fixed charge. Both of the channel's faces end in Ga and In. The insulator has just enough extra anions to take the electrons of the faces' cut bonds. The channel is an unstrained, ordered cell of eight atoms, and not a random alloy. The insulator was melted and quenched between the faces by the learned potential PET-MAD, with every mass set to 25 u, under restraints that keep the channel whole, its back bonds free of anions, the anions apart and the film unpolarised. Then r²SCAN relaxed it for up to about eight steps at one k-point, with the channel's inner planes held, and lined up the two sides by the potentials at their atoms. The insulator's edges are medians over 6 cells of the glass alone, which PET-MAD quenched and r²SCAN relaxed. They are from PBE0 with 1/ε∞ of exact exchange, in one snapshot of PET-MAD's zero-point and 300 K vibrations. The channel's edges are HSE06's at r²SCAN's lattice, with the valence edge raised as spin–orbit coupling raises r²SCAN's. The code is our DFT code, but for the channel's lattice and spin–orbit shift and the glass's ε∞, which are VASP's.", "check_against_measurements": {"summary": "This method failed its check, against internal photoemission from one group on 12 channels and photoemission from seven groups on silicon. Between channels, a change in the insulator's conduction edge over the channel's valence edge was 0.68 eV off (root mean square), where 0.5 was allowed and predicting no change gives 0.70. A change of insulator was 0.69 eV off for electrons, against 0.64, and 0.87 for holes, against 0.92. Without silica, both were about twice as far off as predicting no change. Against internal photoemission, the conduction edges of insulators other than silica lay 0.5 eV too low on silicon, on average, and 0.5 eV too high on germanium. Barriers for holes were 0.7 eV too high on average, and Al₂O₃'s and HfO₂'s on silicon 0.9 to 2.3 eV too high. Nine of the alloy channels weren't compared, SiGe among them. The channel's gap, which the barrier for electrons subtracts, is unchecked, as are the density, the permittivity and the bonds.", "properties": {}}, "caveats": ["The potential feels no long-range field, and it sets where the ions near the interface end up, and so the interface's dipole. Melting eight pairs again in r²SCAN moved their mean barriers by up to 0.7 eV, and the standard errors leave that out.", "A stack has a gap if r²SCAN gives it over 0.3 eV at its one k-point. The others are averaged in, and the mean is unsound if they are the majority.", "By our own rule, a cell is partly crystallised if its cations' strongest Bragg peak is over half a perfect crystal's. Glassy ones have 0.15 to 0.4 of it, and some lie between.", "The hybrid's gaps of these glasses can miss those of real films by about 2 eV either way. Silica's is 9.9 eV against a measured 8.9 (Afanas'ev and Stesmans, 2000)."], "this_stack": {"electron_barrier_ev": 1.527, "hole_barrier_ev": 3.268, "r2scan_gap_at_one_k_point_ev": 0.877}, "mean_of_all_stacks": {"electron_barrier_ev": 1.512, "hole_barrier_ev": 3.283, "percent_with_a_gap": 100.0}, "partly_crystallised": false, "strongest_bragg_peak_of_the_cations": 0.196, "mean_atom_of_the_channel_faces": {"bonds_to_insulator_anions": 2.5, "bonds_to_insulator_cations": 0.125, "bonds_along_the_face": 0.0, "share_with_under_four_bonds": 0.0}, "largest_force_left_ev_angstrom": 0.111, "quench_ps": 13.8, "structure_from_learned_potential": {"lattice_angstrom": [[11.782, 0.0, 0.0], [0.0, 11.782, 0.0], [0.0, 0.0, 33.401]], "sites_fractional": [["Ga", 0.0514, 0.9893, 0.4552], ["In", 0.2012, 0.2395, 0.445], ["Ga", 0.954, 0.4926, 0.44], ["In", 0.2385, 0.7203, 0.4452], ["Ga", 0.5067, 0.0452, 0.44], ["In", 0.7762, 0.2484, 0.4356], ["Ga", 0.5352, 0.5197, 0.4407], ["In", 0.7078, 0.7414, 0.437], ["As", 0.0982, 0.3845, 0.3986], ["As", 0.3664, 0.1437, 0.3993], ["As", 0.1231, 0.8679, 0.3989], ["As", 0.394, 0.6267, 0.3981], ["As", 0.6203, 0.3697, 0.3978], ["As", 0.9014, 0.1098, 0.3966], ["As", 0.6013, 0.8936, 0.3962], ["As", 0.8741, 0.6406, 0.397], ["Ga", 0.9948, 0.248, 0.3528], ["In", 0.2498, 0.9996, 0.3539], ["Ga", 0.0009, 0.7534, 0.3532], ["In", 0.2512, 0.5017, 0.3549], ["Ga", 0.4986, 0.2548, 0.3536], ["In", 0.753, 0.0042, 0.353], ["Ga", 0.496, 0.755, 0.3526], ["In", 0.7496, 0.5, 0.3531], ["As", 0.1151, 0.125, 0.3086], ["As", 0.385, 0.375, 0.3086], ["As", 0.1151, 0.625, 0.3086], ["As", 0.385, 0.875, 0.3086], ["As", 0.6151, 0.125, 0.3086], ["As", 0.885, 0.375, 0.3086], ["As", 0.6151, 0.625, 0.3086], ["As", 0.885, 0.875, 0.3086], ["Ga", 0.0, 0.0, 0.2645], ["In", 0.25, 0.25, 0.2645], ["Ga", 0.0, 0.5, 0.2645], ["In", 0.25, 0.75, 0.2645], ["Ga", 0.5, 0.0, 0.2645], ["In", 0.75, 0.25, 0.2645], ["Ga", 0.5, 0.5, 0.2645], ["In", 0.75, 0.75, 0.2645], ["As", 0.1151, 0.375, 0.2205], ["As", 0.385, 0.125, 0.2205], ["As", 0.1151, 0.875, 0.2205], ["As", 0.385, 0.625, 0.2205], ["As", 0.6151, 0.375, 0.2205], ["As", 0.885, 0.125, 0.2205], ["As", 0.6151, 0.875, 0.2205], ["As", 0.885, 0.625, 0.2205], ["Ga", 0.0, 0.25, 0.1764], ["In", 0.25, 0.0, 0.1764], ["Ga", 0.0, 0.75, 0.1764], ["In", 0.25, 0.5, 0.1764], ["Ga", 0.5, 0.25, 0.1764], ["In", 0.75, 0.0, 0.1764], ["Ga", 0.5, 0.75, 0.1764], ["In", 0.75, 0.5, 0.1764], ["As", 0.1151, 0.125, 0.1323], ["As", 0.385, 0.375, 0.1323], ["As", 0.1151, 0.625, 0.1323], ["As", 0.385, 0.875, 0.1323], ["As", 0.6151, 0.125, 0.1323], ["As", 0.885, 0.375, 0.1323], ["As", 0.6151, 0.625, 0.1323], ["As", 0.885, 0.875, 0.1323], ["Ga", 0.9965, 0.0034, 0.093], ["In", 0.255, 0.2515, 0.0865], ["Ga", 0.0013, 0.4949, 0.0895], ["In", 0.253, 0.7514, 0.0898], ["Ga", 0.4977, 0.9981, 0.0866], ["In", 0.7412, 0.261, 0.0887], ["Ga", 0.4936, 0.5032, 0.087], ["In", 0.7467, 0.7531, 0.088], ["As", 0.1205, 0.3838, 0.0422], ["As", 0.3807, 0.1225, 0.0396], ["As", 0.1149, 0.8851, 0.0517], ["As", 0.3811, 0.6337, 0.0418], ["As", 0.613, 0.3858, 0.0413], ["As", 0.8775, 0.1225, 0.0521], ["As", 0.6087, 0.8705, 0.044], ["As", 0.8821, 0.6159, 0.0477], ["Ga", 0.0046, 0.2318, 0.0115], ["In", 0.2103, 0.0183, 0.9998], ["Ga", 0.9853, 0.7668, 0.0142], ["In", 0.203, 0.5623, 0.9991], ["Ga", 0.5227, 0.2321, 0.0003], ["In", 0.7563, 0.9942, 0.0055], ["Ga", 0.525, 0.7191, 0.9924], ["In", 0.7338, 0.5294, 0.9967], ["O", 0.9173, 0.3428, 0.8015], ["Nb", 0.9119, 0.48, 0.6316], ["Zr", 0.6727, 0.0305, 0.7735], ["Zr", 0.8953, 0.3618, 0.7333], ["O", 0.1109, 0.4218, 0.8525], ["O", 0.4936, 0.3474, 0.6463], ["O", 0.0745, 0.906, 0.9587], ["Nb", 0.2057, 0.0803, 0.5897], ["Nb", 0.9787, 0.0323, 0.9359], ["O", 0.1117, 0.8637, 0.8776], ["O", 0.8475, 0.3955, 0.4628], ["O", 0.9553, 0.4139, 0.6805], ["O", 0.4656, 0.3269, 0.9588], ["O", 0.1458, 0.6638, 0.8984], ["Nb", 0.7747, 0.7854, 0.9364], ["Zr", 0.667, 0.3359, 0.6601], ["Nb", 0.3018, 0.4667, 0.5035], ["O", 0.8656, 0.8435, 0.9904], ["O", 0.7068, 0.7671, 0.8875], ["Nb", 0.5983, 0.657, 0.6791], ["O", 0.1867, 0.7739, 0.7303], ["O", 0.6217, 0.5077, 0.6803], ["Zr", 0.7831, 0.2654, 0.8421], ["O", 0.2852, 0.1919, 0.6188], ["O", 0.0543, 0.4877, 0.6068], ["O", 0.9201, 0.7617, 0.7612], ["O", 0.9448, 0.9786, 0.496], ["O", 0.9196, 0.3116, 0.9749], ["Zr", 0.6418, 0.0788, 0.9241], ["Nb", 0.588, 0.8241, 0.8453], ["O", 0.8389, 0.0864, 0.949], ["Zr", 0.2034, 0.5623, 0.6023], ["O", 0.9169, 0.0382, 0.5671], ["Nb", 0.4411, 0.018, 0.6931], ["O", 0.257, 0.3457, 0.7975], ["O", 0.5495, 0.1677, 0.5618], ["Nb", 0.9162, 0.395, 0.9294], ["O", 0.6561, 0.1812, 0.6402], ["O", 0.013, 0.9476, 0.8036], ["O", 0.4955, 0.5682, 0.9652], ["O", 0.7498, 0.3133, 0.7117], ["O", 0.7209, 0.8291, 0.5644], ["O", 0.7482, 0.1629, 0.7976], ["O", 0.1018, 0.0048, 0.6191], ["Nb", 0.32, 0.9279, 0.5083], ["O", 0.783, 0.3874, 0.6214], ["O", 0.6393, 0.1444, 0.9813], ["Nb", 0.0431, 0.7803, 0.9246], ["O", 0.0999, 0.7097, 0.8072], ["O", 0.7038, 0.0396, 0.5437], ["O", 0.5739, 0.0128, 0.7232], ["O", 0.9269, 0.8253, 0.6209], ["O", 0.2732, 0.5889, 0.8469], ["O", 0.0604, 0.1515, 0.4684], ["Nb", 0.0741, 0.3302, 0.8076], ["O", 0.7245, 0.4218, 0.8396], ["Nb", 0.225, 0.4672, 0.7344], ["O", 0.9112, 0.7779, 0.5417], ["O", 0.6944, 0.9233, 0.9476], ["O", 0.9045, 0.3023, 0.8858], ["O", 0.5622, 0.4748, 0.8929], ["O", 0.2071, 0.5627, 0.4754], ["Nb", 0.349, 0.3059, 0.6546], ["O", 0.2748, 0.9809, 0.9448], ["O", 0.2897, 0.0682, 0.8381], ["O", 0.2802, 0.5084, 0.9435], ["Nb", 0.3408, 0.4588, 0.8199], ["O", 0.3186, 0.5463, 0.7715], ["O", 0.3244, 0.7773, 0.4978], ["O", 0.4572, 0.8249, 0.9606], ["O", 0.0916, 0.6944, 0.9776], ["O", 0.685, 0.3423, 0.5269], ["O", 0.2191, 0.8888, 0.8055], ["Zr", 0.6194, 0.0579, 0.6052], ["O", 0.0364, 0.0888, 0.8895], ["O", 0.6431, 0.6038, 0.4645], ["O", 0.1265, 0.6631, 0.5586], ["O", 0.6791, 0.6923, 0.9734], ["O", 0.2468, 0.3216, 0.4973], ["O", 0.9614, 0.5472, 0.4949], ["Nb", 0.6098, 0.5307, 0.8415], ["O", 0.6566, 0.7094, 0.6321], ["O", 0.2029, 0.9844, 0.4793], ["O", 0.7456, 0.8608, 0.4813], ["O", 0.4998, 0.4507, 0.8119], ["Nb", 0.0226, 0.6828, 0.5191], ["O", 0.3358, 0.4182, 0.8801], ["O", 0.4444, 0.4655, 0.4814], ["O", 0.4396, 0.6837, 0.69], ["O", 0.3323, 0.8922, 0.6797], ["O", 0.8138, 0.0025, 0.7387], ["O", 0.8431, 0.5283, 0.7492], ["O", 0.0622, 0.4666, 0.9284], ["O", 0.7906, 0.4815, 0.94], ["Nb", 0.4062, 0.9282, 0.9234], ["O", 0.5321, 0.6703, 0.8531], ["Nb", 0.3835, 0.9934, 0.8001], ["Nb", 0.2849, 0.7445, 0.6864], ["Nb", 0.649, 0.1875, 0.5188], ["Nb", 0.7937, 0.6673, 0.7623], ["O", 0.863, 0.6179, 0.6478], ["Nb", 0.1885, 0.5079, 0.8942], ["Zr", 0.1229, 0.0193, 0.8407], ["O", 0.4514, 0.8478, 0.8128], ["O", 0.0836, 0.767, 0.4802], ["Zr", 0.8103, 0.7154, 0.5963], ["O", 0.071, 0.1207, 0.9786], ["O", 0.2356, 0.7045, 0.6356], ["O", 0.9358, 0.0804, 0.6658], ["O", 0.7639, 0.9839, 0.6251], ["O", 0.3014, 0.3518, 0.7089], ["O", 0.3522, 0.0078, 0.747], ["O", 0.9111, 0.689, 0.9279], ["Nb", 0.9198, 0.9817, 0.6197], ["O", 0.6846, 0.7138, 0.7236], ["O", 0.396, 0.1634, 0.6869], ["Zr", 0.226, 0.7613, 0.8472], ["O", 0.0903, 0.1818, 0.8176], ["O", 0.3445, 0.8332, 0.8831], ["O", 0.977, 0.2083, 0.7396], ["O", 0.3036, 0.5097, 0.5572], ["O", 0.8071, 0.1745, 0.4956], ["O", 0.2077, 0.5739, 0.6978], ["O", 0.9109, 0.8915, 0.9129], ["O", 0.6923, 0.1851, 0.8829], ["Zr", 0.968, 0.1538, 0.5203], ["Nb", 0.4445, 0.4585, 0.9314], ["O", 0.6864, 0.8849, 0.8069], ["O", 0.1219, 0.1518, 0.5525], ["O", 0.8447, 0.5608, 0.5694], ["O", 0.9358, 0.314, 0.5424], ["O", 0.5023, 0.9905, 0.6405], ["O", 0.5206, 0.0686, 0.8027], ["O", 0.5578, 0.9364, 0.8826], ["O", 0.4515, 0.9863, 0.4873], ["Nb", 0.9484, 0.0612, 0.7208], ["Zr", 0.8353, 0.4301, 0.5247], ["O", 0.3019, 0.9723, 0.5636], ["Nb", 0.805, 0.9159, 0.5262], ["O", 0.2733, 0.429, 0.6334], ["O", 0.4754, 0.0752, 0.9308], ["O", 0.713, 0.6373, 0.81], ["Nb", 0.0752, 0.8274, 0.771], ["O", 0.0593, 0.9558, 0.7278], ["O", 0.5908, 0.1591, 0.4672], ["O", 0.0807, 0.4162, 0.7554]]}, "structure_after_r2scan": {"lattice_angstrom": [[11.782, 0.0, 0.0], [0.0, 11.782, 0.0], [0.0, 0.0, 33.401]], "sites_fractional": [["Ga", 0.0814, 0.9492, 0.4622], ["In", 0.2026, 0.22, 0.4433], ["Ga", 0.9591, 0.4798, 0.4391], ["In", 0.254, 0.7135, 0.444], ["Ga", 0.5242, 0.0383, 0.4395], ["In", 0.7811, 0.2357, 0.4366], ["Ga", 0.5355, 0.5115, 0.4363], ["In", 0.7124, 0.7309, 0.4353], ["As", 0.1014, 0.3723, 0.398], ["As", 0.3769, 0.1377, 0.4005], ["As", 0.1307, 0.8581, 0.3981], ["As", 0.3978, 0.6205, 0.3946], ["As", 0.6263, 0.361, 0.3973], ["As", 0.9088, 0.1043, 0.3961], ["As", 0.6086, 0.8873, 0.3952], ["As", 0.8805, 0.6323, 0.3971], ["Ga", 0.9915, 0.2448, 0.3521], ["In", 0.252, 0.9997, 0.3547], ["Ga", 0.001, 0.7513, 0.3531], ["In", 0.2481, 0.4972, 0.3545], ["Ga", 0.5003, 0.2533, 0.3531], ["In", 0.7561, 0.0067, 0.353], ["Ga", 0.4984, 0.7553, 0.3517], ["In", 0.7497, 0.4977, 0.3532], ["As", 0.1151, 0.125, 0.3086], ["As", 0.385, 0.375, 0.3086], ["As", 0.1151, 0.625, 0.3086], ["As", 0.385, 0.875, 0.3086], ["As", 0.6151, 0.125, 0.3086], ["As", 0.885, 0.375, 0.3086], ["As", 0.6151, 0.625, 0.3086], ["As", 0.885, 0.875, 0.3086], ["Ga", 0.0, 0.0, 0.2645], ["In", 0.25, 0.25, 0.2645], ["Ga", 0.0, 0.5, 0.2645], ["In", 0.25, 0.75, 0.2645], ["Ga", 0.5, 0.0, 0.2645], ["In", 0.75, 0.25, 0.2645], ["Ga", 0.5, 0.5, 0.2645], ["In", 0.75, 0.75, 0.2645], ["As", 0.1151, 0.375, 0.2205], ["As", 0.385, 0.125, 0.2205], ["As", 0.1151, 0.875, 0.2205], ["As", 0.385, 0.625, 0.2205], ["As", 0.6151, 0.375, 0.2205], ["As", 0.885, 0.125, 0.2205], ["As", 0.6151, 0.875, 0.2205], ["As", 0.885, 0.625, 0.2205], ["Ga", 0.0, 0.25, 0.1764], ["In", 0.25, 0.0, 0.1764], ["Ga", 0.0, 0.75, 0.1764], ["In", 0.25, 0.5, 0.1764], ["Ga", 0.5, 0.25, 0.1764], ["In", 0.75, 0.0, 0.1764], ["Ga", 0.5, 0.75, 0.1764], ["In", 0.75, 0.5, 0.1764], ["As", 0.1151, 0.125, 0.1323], ["As", 0.385, 0.375, 0.1323], ["As", 0.1151, 0.625, 0.1323], ["As", 0.385, 0.875, 0.1323], ["As", 0.6151, 0.125, 0.1323], ["As", 0.885, 0.375, 0.1323], ["As", 0.6151, 0.625, 0.1323], ["As", 0.885, 0.875, 0.1323], ["Ga", 0.0016, 0.9984, 0.0923], ["In", 0.2596, 0.2467, 0.0862], ["Ga", 0.0041, 0.4916, 0.0889], ["In", 0.2574, 0.747, 0.0892], ["Ga", 0.5002, 0.9938, 0.086], ["In", 0.7485, 0.2539, 0.0884], ["Ga", 0.4967, 0.4993, 0.0865], ["In", 0.7503, 0.7486, 0.0875], ["As", 0.1238, 0.3771, 0.0413], ["As", 0.3837, 0.1151, 0.0381], ["As", 0.1195, 0.8803, 0.0499], ["As", 0.3857, 0.6289, 0.0401], ["As", 0.6185, 0.3772, 0.041], ["As", 0.8838, 0.1151, 0.0499], ["As", 0.6131, 0.866, 0.0419], ["As", 0.8849, 0.6099, 0.046], ["Ga", 0.0143, 0.2207, 0.0092], ["In", 0.2166, 0.0074, 0.9958], ["Ga", 0.9919, 0.7588, 0.0126], ["In", 0.2069, 0.554, 0.9984], ["Ga", 0.5324, 0.2209, 0.0004], ["In", 0.7645, 0.9867, 0.0025], ["Ga", 0.5341, 0.7118, 0.9915], ["In", 0.7382, 0.5169, 0.995], ["O", 0.9426, 0.319, 0.8011], ["Nb", 0.9416, 0.4527, 0.6327], ["Zr", 0.6909, 0.0192, 0.7739], ["Zr", 0.9209, 0.3274, 0.7338], ["O", 0.1304, 0.4047, 0.8542], ["O", 0.5258, 0.3141, 0.646], ["O", 0.0822, 0.8995, 0.9547], ["Nb", 0.2344, 0.0589, 0.5899], ["Nb", 0.9866, 0.0232, 0.9315], ["O", 0.1142, 0.8459, 0.872], ["O", 0.8546, 0.3825, 0.463], ["O", 0.9814, 0.3853, 0.6816], ["O", 0.4792, 0.3115, 0.9569], ["O", 0.1565, 0.6503, 0.8969], ["Nb", 0.784, 0.7724, 0.9357], ["Zr", 0.6993, 0.3052, 0.6593], ["Nb", 0.3003, 0.4559, 0.5008], ["O", 0.8742, 0.8354, 0.987], ["O", 0.7181, 0.7459, 0.8858], ["Nb", 0.6328, 0.6277, 0.6782], ["O", 0.2255, 0.745, 0.7302], ["O", 0.6567, 0.4785, 0.6775], ["Zr", 0.803, 0.2517, 0.8418], ["O", 0.311, 0.1779, 0.6165], ["O", 0.0843, 0.4547, 0.608], ["O", 0.9457, 0.7368, 0.7624], ["O", 0.9672, 0.9525, 0.5005], ["O", 0.926, 0.3054, 0.9747], ["Zr", 0.6491, 0.0668, 0.9213], ["Nb", 0.6108, 0.8066, 0.8428], ["O", 0.8468, 0.0762, 0.945], ["Zr", 0.2298, 0.5364, 0.6018], ["O", 0.9442, 0.0293, 0.5717], ["Nb", 0.4647, 0.9937, 0.6924], ["O", 0.2831, 0.3334, 0.7986], ["O", 0.5765, 0.139, 0.5621], ["Nb", 0.9278, 0.3884, 0.9294], ["O", 0.6934, 0.1521, 0.6381], ["O", 0.0454, 0.9567, 0.786], ["O", 0.5139, 0.5521, 0.9672], ["O", 0.7744, 0.2831, 0.712], ["O", 0.7469, 0.7962, 0.5637], ["O", 0.7692, 0.1531, 0.7955], ["O", 0.1295, 0.9895, 0.6205], ["Nb", 0.3532, 0.909, 0.5085], ["O", 0.8155, 0.3585, 0.6206], ["O", 0.6444, 0.1315, 0.9783], ["Nb", 0.0507, 0.7698, 0.9224], ["O", 0.1222, 0.6842, 0.8018], ["O", 0.7314, 0.0131, 0.5442], ["O", 0.596, 0.9962, 0.7227], ["O", 0.9629, 0.8029, 0.618], ["O", 0.2892, 0.5729, 0.847], ["O", 0.0776, 0.1175, 0.4688], ["Nb", 0.0993, 0.3154, 0.8084], ["O", 0.7486, 0.409, 0.8392], ["Nb", 0.2538, 0.4444, 0.7353], ["O", 0.9378, 0.7485, 0.5396], ["O", 0.7039, 0.9113, 0.9437], ["O", 0.9204, 0.2917, 0.8866], ["O", 0.5787, 0.4676, 0.8937], ["O", 0.2016, 0.5657, 0.479], ["Nb", 0.3786, 0.2834, 0.6541], ["O", 0.288, 0.9552, 0.9432], ["O", 0.3039, 0.0429, 0.8366], ["O", 0.2961, 0.4994, 0.9443], ["Nb", 0.3671, 0.446, 0.8211], ["O", 0.3454, 0.5298, 0.7716], ["O", 0.354, 0.7603, 0.495], ["O", 0.4723, 0.7998, 0.9521], ["O", 0.0991, 0.6888, 0.9751], ["O", 0.712, 0.317, 0.5292], ["O", 0.2328, 0.8674, 0.8019], ["Zr", 0.6493, 0.0276, 0.6049], ["O", 0.0417, 0.0686, 0.8829], ["O", 0.6375, 0.5978, 0.4617], ["O", 0.1452, 0.6366, 0.5595], ["O", 0.6899, 0.6828, 0.9721], ["O", 0.238, 0.3155, 0.4941], ["O", 0.974, 0.5346, 0.4934], ["Nb", 0.632, 0.5171, 0.8431], ["O", 0.6894, 0.6823, 0.6317], ["O", 0.2368, 0.9661, 0.4795], ["O", 0.7652, 0.841, 0.4807], ["O", 0.5252, 0.4318, 0.813], ["Nb", 0.0545, 0.6618, 0.5164], ["O", 0.3542, 0.4065, 0.881], ["O", 0.4339, 0.4539, 0.4737], ["O", 0.4722, 0.6514, 0.6883], ["O", 0.3649, 0.861, 0.6794], ["O", 0.8304, 0.9771, 0.7399], ["O", 0.8724, 0.4986, 0.7501], ["O", 0.078, 0.4554, 0.9288], ["O", 0.7994, 0.4725, 0.938], ["Nb", 0.4167, 0.9092, 0.9182], ["O", 0.5452, 0.6529, 0.8468], ["Nb", 0.4049, 0.9725, 0.7989], ["Nb", 0.321, 0.7127, 0.6847], ["Nb", 0.6758, 0.1638, 0.5196], ["Nb", 0.8245, 0.6391, 0.7629], ["O", 0.8975, 0.5933, 0.648], ["Nb", 0.2053, 0.4944, 0.8952], ["Zr", 0.1383, 0.0018, 0.8355], ["O", 0.481, 0.8311, 0.8063], ["O", 0.1065, 0.7714, 0.4819], ["Zr", 0.8447, 0.6909, 0.5965], ["O", 0.0797, 0.114, 0.9737], ["O", 0.2707, 0.6789, 0.634], ["O", 0.9562, 0.0462, 0.6712], ["O", 0.7911, 0.9482, 0.6245], ["O", 0.332, 0.3325, 0.7088], ["O", 0.3703, 0.9839, 0.746], ["O", 0.9209, 0.6764, 0.9258], ["Nb", 0.9486, 0.9594, 0.6224], ["O", 0.718, 0.683, 0.7225], ["O", 0.4135, 0.1364, 0.6854], ["Zr", 0.2309, 0.7393, 0.8449], ["O", 0.1215, 0.168, 0.8164], ["O", 0.3554, 0.8244, 0.8751], ["O", 0.0012, 0.1732, 0.7391], ["O", 0.3223, 0.4858, 0.555], ["O", 0.8306, 0.1512, 0.4964], ["O", 0.2351, 0.5476, 0.6971], ["O", 0.9199, 0.8791, 0.9097], ["O", 0.7036, 0.1706, 0.8794], ["Zr", 0.9913, 0.131, 0.5221], ["Nb", 0.4597, 0.4466, 0.9326], ["O", 0.7122, 0.8771, 0.8079], ["O", 0.1524, 0.1236, 0.5509], ["O", 0.8746, 0.5339, 0.571], ["O", 0.9675, 0.2956, 0.5396], ["O", 0.5282, 0.967, 0.6405], ["O", 0.5349, 0.059, 0.8005], ["O", 0.5716, 0.919, 0.8783], ["O", 0.4824, 0.9734, 0.4875], ["Nb", 0.9733, 0.0186, 0.7268], ["Zr", 0.8601, 0.4096, 0.5257], ["O", 0.33, 0.9493, 0.5639], ["Nb", 0.8273, 0.8868, 0.5261], ["O", 0.312, 0.4117, 0.6332], ["O", 0.4828, 0.0575, 0.9251], ["O", 0.7365, 0.6218, 0.8098], ["Nb", 0.1089, 0.8053, 0.7639], ["O", 0.0619, 0.8871, 0.7152], ["O", 0.6184, 0.1474, 0.466], ["O", 0.1084, 0.3893, 0.7548]]}, "definitions": "The barrier for holes is the channel's valence edge less the insulator's, and that for electrons is the insulator's conduction edge less the channel's. By our own rule, the glass's valence edge passes over one filled level for every 20 anions, which in oxides usually puts it 0.2 to 0.7 eV under the highest, and with nitrogen can put it further. Its conduction edge passes over up to as many empty levels that are spread over fewer than ten atoms.", "run_times": ["r²SCAN and HSE06 on the channel's crystal in our DFT code (8 atoms): 279 s on 16 vCPUs (AMD EPYC).", "melt, quench and vibrations of the glass with PET-MAD, 6 runs (97 atoms): 950 to 1,126 s each on 4 vCPUs (Intel Xeon).", "r²SCAN relaxation of the glass in our DFT code, 6 runs (97 atoms): 210 to 1,498 s each on 16 vCPUs (AMD EPYC, Intel Xeon).", "levels of the glass in our DFT code, once with HSE06 and twice with dielectric-dependent PBE0, 6 runs (97 atoms): 181 to 534 s each on 16 vCPUs (AMD EPYC, Intel Xeon).", "melt and quench of the insulator on the channel with PET-MAD, 10 runs (234 atoms): 508 to 1,313 s each on 16 vCPUs (AMD EPYC, Intel Xeon).", "r²SCAN relaxation of the stack in our DFT code, 10 runs (234 atoms): 307 to 776 s each on 16 vCPUs (AMD EPYC, Intel Xeon)."]}